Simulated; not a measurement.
{"formula": "Sr3Zn2Al4", "space_group": "P-6m2", "property": "relaxed structure and formation energy", "method": {"name": "r²SCAN", "program": "dft", "known_error": "On alloys and other crystals with few anions or none in our tests, it missed measured formation enthalpies by 0.05 eV per atom and volumes by 1.5% on average. Its competing phases and elements may have used any of our builds. Put on one zero, their energies agreed within 0.13 meV per atom in nine of ten, but about one magnetic run in fifty ended in another state."}, "notes": ["A learned potential took the relaxation's first steps, and DFT finished it. No distortion of lower symmetry was looked for, except any that an order of spins or orbitals brings, so the crystal may be unstable against one.", "The hull is built from a list of measured and predicted phases of these elements, in the same method. Most of those were relaxed by a learned potential and then loosely by DFT, which in a few left the potential's cell as it was.", "The states at the Fermi level are averaged over about 0.1 eV.", "A label such as Sr1 counts that element's sites, in the structure's order.", "The formation energy is relative to fcc Sr (ferromagnetic in r²SCAN, unlike the real metal; the moments lower that metal by about 8 meV per Sr atom), hcp Zn and fcc Al.", "Our list of phases has no other structure of this formula, so none was compared."], "values": {"formation_energy_eV_per_atom": -0.253, "energy_above_hull_meV_per_atom": 46, "cohesive_energy_eV_per_atom": 2.77, "band_gap_eV": 0.0, "states_at_fermi_level_per_eV_per_atom": 0.51, "unenhanced_sommerfeld_coefficient_mJ_per_K2_per_mol_of_atoms": 1.2, "density_g_per_cm3": 3.51, "volume_Å3_per_atom": 26.38, "magnetic_order": "none", "dimensions_of_bonding": 3, "is_polar": false, "nearest_neighbours_Å": {"Al–Al": 2.66, "Zn–Al": 2.66, "Zn–Zn": 2.66, "Sr–Al": 3.36, "Sr–Zn": 3.36}, "neighbours": {"Sr1": "6 Zn at 3.37 Å and 6 Al (3 at 3.43 and 3 at 3.51 Å)", "Sr2 and Sr3": "9 Al at 3.36 to 3.52 Å and 3 Zn at 3.36 to 3.38 Å", "Zn1 and Zn2": "3 Zn at 2.66 Å and 6 Sr at 3.37 Å", "Zn3": "3 Al at 2.66 Å and 6 Sr (3 at 3.36 and 3 at 3.38 Å)", "Al1, Al2, Al3 and Al4": "3 Al at 2.66 Å and 6 Sr at 3.43 to 3.52 Å", "Al5": "3 Zn at 2.66 Å and 6 Sr (3 at 3.36 and 3 at 3.38 Å)"}, "lowest_mixture_of_other_formulas": [{"formula": "Sr4Al5", "space_group": "P6_3/mmc", "share_of_atoms": 0.444, "formation_energy_eV_per_atom": -0.282, "structure_is_by_analogy": true}, {"formula": "SrZn2Al2", "space_group": "I4/mmm", "share_of_atoms": 0.432, "formation_energy_eV_per_atom": -0.329, "structure_is_by_analogy": true}, {"formula": "Sr2Zn2Al", "space_group": "Immm", "share_of_atoms": 0.123, "formation_energy_eV_per_atom": -0.257, "structure_is_from": "Alexandria"}], "energy_above_that_mixture_meV_per_atom": 46}, "structure": {"cell": {"a": 4.599, "c": 25.915}, "sites": [["Sr", "2g", 0, 0, 0.0799], ["Sr", "2g", 0, 0, 0.253], ["Sr", "2g", 0, 0, 0.4132], ["Zn", "1c", "1/3", "2/3", 0], ["Zn", "1e", "2/3", "1/3", 0], ["Zn", "2h", "1/3", "2/3", 0.3337], ["Al", "1d", "1/3", "2/3", 0.5], ["Al", "1f", "2/3", "1/3", 0.5], ["Al", "2h", "1/3", "2/3", 0.1638], ["Al", "2i", "2/3", "1/3", 0.1684], ["Al", "2i", "2/3", "1/3", 0.3324]], "relaxed_in": "r²SCAN", "before_relaxation": {"source": "a calculated one from the Alexandria database", "space_group": "P-6m2", "cell": {"a": 4.595, "c": 26.329}, "sites": [["Sr", "2g", 0, 0, 0.0809], ["Sr", "2g", 0, 0, 0.2524], ["Sr", "2g", 0, 0, 0.4141], ["Zn", "1c", "1/3", "2/3", 0], ["Zn", "1e", "2/3", "1/3", 0], ["Zn", "2h", "1/3", "2/3", 0.3338], ["Al", "1d", "1/3", "2/3", 0.5], ["Al", "1f", "2/3", "1/3", 0.5], ["Al", "2h", "1/3", "2/3", 0.1642], ["Al", "2i", "2/3", "1/3", 0.1676], ["Al", "2i", "2/3", "1/3", 0.3329]]}}, "notes_on_the_results": {"notes": ["No moments survive from a start with parallel spins."]}, "run_times": {"relaxation_and_ground_state": ["The learned potential PET-MAD, first guess at the structure, which DFT may not use (18 atoms): 16 s on 4 vCPUs (AMD EPYC).", "r²SCAN single point, 2 runs (18 atoms): 13 s (128 k-points, light settings) and 31 s (25 k-points, spin-polarised) on 4 vCPUs (AMD EPYC).", "r²SCAN single point, 2 runs (18 atoms): 10 s (128 k-points, spin-polarised, light settings) and 11 s (242 k-points) on 16 vCPUs (AMD EPYC).", "r²SCAN relaxation (18 atoms, 128 k-points, 8 steps): 19 s on 16 vCPUs (AMD EPYC).", "r²SCAN single point with band energies (18 atoms, 162 k-points, bands at 66 k-points): 17 s on 16 vCPUs (AMD EPYC).", "Together these used 19 vCPU-minutes."]}}